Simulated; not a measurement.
{"formula": "Mn6GaAl", "space_group": "P4/mmm", "property": "magnetic moments under pressure", "method": {"name": "r²SCAN, from cells of slightly less and more volume with the shape and atoms relaxed, at 0 K", "program": "dft", "known_error": "In our tests of r²SCAN on three strongly magnetic metals, the net moment's fall with pressure was within 12% of the measured one in two of them, but three times too small in YFe₂, and in 29 crystals whose d ln m/d ln V was 1 or more, another meta-GGA found no magnetic order in half, and typically differed by a factor of two in the rest."}, "notes": ["r²SCAN can give V, Cr or Mn moments that are too large, or that the real metal lacks, and may then make it far too soft. In one test, on ten metals in which a third or more of the atoms were of those elements and had at least 1 μB, three bulk moduli were 24 to 43% below the measured ones, and the rest within 18%.", "The remaining notes are on the crystal's structure and ground state.", "r²SCAN can give a metal moments that are too large, or that the real one lacks, and can choose the wrong order.", "r²SCAN's large moments on Mn made several metals' volumes over 5% too large in our tests."], "caution": "The crystal's structure or ground state is in some doubt; see the notes after the results.", "structure": {"cell": {"a": 4, "c": 7.09}, "sites": [["Mn", "1a", 0, 0, 0], ["Mn", "1b", 0, 0, 0.5], ["Mn", "4i", 0, 0.5, 0.251], ["Ga", "1c", 0.5, 0.5, 0], ["Al", "1d", 0.5, 0.5, 0.5]], "relaxed_in": "r²SCAN", "starting_structure": "a guess, made by putting other elements into another crystal's structure, and relaxing or resizing it with learned potentials"}, "values": {"log_moment_slope_with_log_volume": 0.79, "hydrostatic_bulk_modulus_GPa": 82.2}, "ground_state": {"method": "r²SCAN", "program": "dft", "energy_above_hull_meV_per_atom": 40, "magnetic_order": "antiferromagnetic"}, "notes_on_the_results": {"notes": ["With 2% less and more volume (steps of 0.02 in ln V), and the shape and atoms relaxed, in the same magnetic order, the pressure changes by +1.71 and −1.58 GPa, which is a bulk modulus of 82.2 GPa. Each 1% of volume changes a by 0.29% and c by 0.41%.", "The integral of the spin density's size, which is 2.81 μB per atom, changes by −1.62% when squeezed and by +1.55% when stretched, so d ln m/d ln V is 0.79.", "The remaining notes are on the crystal's structure and ground state.", "Learned potentials relaxed some other structures of this formula and put them higher, and DFT didn't calculate them, so one may still be lower.", "In its magnetic order, a distortion shifts atoms by up to 0.09 Å, which is averaged out in the structure that is given."]}, "run_times": {"this_property": ["r²SCAN relaxation in a fixed cell, 5 runs (16 atoms, 392 k-points, spin-polarised): from 25 s (1 step) to 63 s (6 steps) on 16 vCPUs (AMD EPYC), summing to 3.9 min."]}}